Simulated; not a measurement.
{"formula": "ZnGaON", "space_group": "Pca2_1", "property": "large polarons", "method": {"name": "r²SCAN, by Fröhlich's model and Feynman's solution of it, from the band masses, the Born charges and the vibrations at Γ", "program": "dft", "known_error": "In our tests on six simple semiconductors and halides, the electrons' coupling lay within 20% of the value that follows from measurements in five (listed by Devreese, arXiv:cond-mat/0004497) and was half of it in CuCl (whose measured phonon we took from memory), and holes, edges of d or f bands and compounds of Pb, Bi or Po weren't tested."}, "notes": ["Masses are in electron masses, at the polar phonons' energy from each band edge, and α is the Fröhlich coupling. The model leaves out short-range forces, which can trap a carrier whatever its α.", "The remaining notes are on the crystal's structure and ground state.", "The gap of an oxide of Zn, Cd, In or tetravalent Sn in r²SCAN is often half the real one."], "structure": {"cell": {"a": 5.561, "b": 6.41, "c": 5.206}, "sites": [["Zn", "4a", 0.0792, 0.1336, 0], ["Ga", "4a", 0.0876, 0.6168, 0.0008], ["O", "4a", 0.0735, 0.1325, 0.3904], ["N", "4a", 0.0905, 0.6184, 0.3694]], "relaxed_in": "r²SCAN", "starting_structure": "a calculated one from the Open Quantum Materials Database"}, "values": {"electron_frohlich_coupling": 0.613, "electron_polaron_binding_meV": 47, "electron_polaron_mass_m_e": 0.22, "hole_frohlich_coupling": 1.51, "hole_polaron_binding_meV": 118, "hole_polaron_mass_m_e": 2.0, "mean_longitudinal_polar_phonon_meV": 76}, "ground_state": {"method": "r²SCAN", "program": "dft", "energy_above_hull_meV_per_atom": 10, "magnetic_order": "none"}, "notes_on_the_results": {"notes": ["ε∞ is 4.84 and ε₀ is 9.70, and 1/ε∞ − 1/ε₀, as a mean over directions, is 0.103. The longitudinal polar modes that screen most lie between 57 and 89 meV.", "Electrons, at Γ: the conductivity mass is 0.20, and α uses ⟨√m⟩² = 0.19. Summed over the polar modes, α is 0.61, and with a mean phonon of 76 meV the length √(ħ/2mω) is 16.1 Å. The polaron is bound by 46.9 meV, and its mass is 0.22.", "Holes, at Γ: the conductivity mass is 1.4, and α uses ⟨√m⟩² = 1.2, over 2 bands. Summed over the polar modes, α is 1.51, and with a mean phonon of 76 meV the length √(ħ/2mω) is 6.5 Å. The polaron is bound by 118 meV, and its mass is 2.0. With the band's anisotropy, the coupling adds to the polaron's mass, to first order, as α = 1.79 would in a round band. The bands' mixing, which is left out, would make the polaron heavier. By direction and band, the masses run from about 0.18 to 3.4 or more, so one mass stands for them only roughly.", "Each band within 0.12 eV of an edge is calculated out to 0.4 Å⁻¹ from it, and interpolated smoothly between the calculated directions. The conductivity mass is from the carriers' mean squared speed in those bands, by Boltzmann's weights. Their kT is set to two fifths of the phonons' energy, so that a parabolic band's current would be carried at that energy.", "For the coupling and the range of masses, a band is taken as a parabola in each direction, which understates α and the polaron's mass where it flattens further out. Where it doesn't reach the phonons' energy, the parabola is fitted where it comes nearest to that, and is rough. In the coupling, a split-off band counts by its Boltzmann factor at 300 K, or is left out if it's over 0.04 eV away and flat in some direction. A polaron's mass is the conductivity mass times the factor that Feynman's whole solution gives for the ellipsoid that best fits its band.", "The remaining notes are on the crystal's structure and ground state.", "The crystal lies 10 meV per atom above another structure of this formula, one from our own calculations in space group P3m1."]}, "run_times": {"this_property": ["r²SCAN DFPT Γ-point phonons, permittivity and Born charges with their ground state (16 atoms, 96 k-points, further k-points of its own for the field's response): 70 s on 16 vCPUs (AMD EPYC).", "r²SCAN single point with band energies (16 atoms, 48 k-points, bands at 56 k-points): 21 s on 4 vCPUs (AMD EPYC).", "Together these used 20 vCPU-minutes."]}}